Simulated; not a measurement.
{"formula": "Sr2AgAu3Al4", "space_group": "P-4m2", "property": "relaxed structure and formation energy", "method": {"name": "r²SCAN", "program": "our DFT code", "known_error": "On alloys and other crystals with few anions or none in our tests, it missed measured formation enthalpies by 0.05 eV per atom and volumes by 1.5% on average. Its competing phases and elements may have used one too. Put on one zero, their energies agreed within 0.13 meV per atom in nine of ten, but about one magnetic run in fifty ended in another state."}, "notes": ["A learned potential took the relaxation's first steps, and DFT finished it. No distortion of lower symmetry was looked for, except any that an order of spins or orbitals brings, so the crystal may be unstable against one.", "The values with spin–orbit coupling rest on a further run, with no atom moved. All the others leave it out. In our tests on six compounds, our DFT code and VASP differed by 0.01 eV per atom on average in the coupling's effect on the formation energy.", "The hull is built from a list of measured and predicted phases of these elements, in the same method. Most of those were relaxed by a learned potential and then loosely by DFT, which in a few left the potential's cell as it was.", "In our tests the cohesive energies of 22 transition metals missed by 0.4 eV per atom on average, and a compound carries its elements' errors in proportion.", "The states at the Fermi level are averaged over about 0.1 eV.", "A label such as Au1 counts that element's sites, in the structure's order.", "The formation energy is relative to fcc Sr (ferromagnetic in r²SCAN, unlike the real metal; the moments lower that metal by about 8 meV per Sr atom), fcc Ag, fcc Au and fcc Al.", "Our list of phases has no other structure of this formula, so none was compared."], "values": {"formation_energy_eV_per_atom": -0.602, "energy_above_hull_meV_per_atom": 2, "cohesive_energy_eV_per_atom": 3.71, "band_gap_eV": 0.0, "states_at_fermi_level_per_eV_per_atom": 0.45, "unenhanced_sommerfeld_coefficient_mJ_per_K2_per_mol_of_atoms": 1.05, "density_g_per_cm3": 7.65, "volume_Å3_per_atom": 21.32, "magnetic_order": "none", "formation_energy_with_spin_orbit_eV_per_atom": -0.626, "band_gap_with_spin_orbit_eV": 0.0, "states_at_fermi_level_with_spin_orbit_per_eV_per_atom": 0.45, "dimensions_of_bonding": 3, "is_polar": false, "nearest_neighbours_Å": {"Au–Al": 2.59, "Ag–Al": 2.62, "Sr–Au": 3.42}, "neighbours": {"Sr": "6 Au (4 at 3.42 and 2 at 3.48 Å), 8 Al (4 at 3.43 and 4 at 3.47 Å) and 2 Ag at 3.48 Å", "Ag": "4 Al at 2.62 Å, 4 Au at 3.17 Å and 4 Sr at 3.48 Å [distorted cuboctahedron]", "Au1": "4 Al at 2.62 Å, 4 Ag at 3.17 Å and 4 Sr at 3.48 Å [distorted cuboctahedron]", "Au2": "5 Al (1 at 2.59 and 4 at 2.62 Å) and 4 Sr at 3.42 Å", "Al1 and Al2": "4 Au at 2.62 Å, 4 Al at 3.17 Å and 4 Sr at 3.47 Å [distorted cuboctahedron]", "Al3": "3 Au (1 at 2.59 and 2 at 2.62 Å), 2 Ag at 2.62 Å and 4 Sr at 3.43 Å"}, "lowest_mixture_of_other_formulas": [{"formula": "SrAu2Al2", "space_group": "I4/mmm", "share_of_atoms": 0.667, "formation_energy_eV_per_atom": -0.701, "structure_is_from": "OQMD"}, {"formula": "Sr2Ag6Al3", "space_group": "R-3c", "share_of_atoms": 0.183, "formation_energy_eV_per_atom": -0.286, "structure_is_by_analogy": true}, {"formula": "SrAuAl3", "space_group": "I4mm", "share_of_atoms": 0.125, "formation_energy_eV_per_atom": -0.539, "structure_is_by_analogy": true}, {"formula": "SrAuAl", "space_group": "P2_13", "share_of_atoms": 0.025, "formation_energy_eV_per_atom": -0.682, "structure_is_from": "Alexandria"}], "energy_above_that_mixture_meV_per_atom": 2}, "structure": {"cell": {"a": 4.479, "c": 10.627}, "sites": [["Sr", "2g", 0, 0.5, 0.2504], ["Ag", "1a", 0, 0, 0], ["Au", "1b", 0.5, 0.5, 0], ["Au", "2g", 0, 0.5, 0.6288], ["Al", "1c", 0.5, 0.5, 0.5], ["Al", "1d", 0, 0, 0.5], ["Al", "2g", 0, 0.5, 0.8726]], "relaxed_in": "r²SCAN", "before_relaxation": {"source": "a calculated one from the Alexandria database", "space_group": "P-4m2", "cell": {"a": 4.493, "c": 10.784}, "sites": [["Sr", "2g", 0, 0.5, 0.2515], ["Ag", "1a", 0, 0, 0], ["Au", "1b", 0.5, 0.5, 0], ["Au", "2g", 0, 0.5, 0.6299], ["Al", "1c", 0.5, 0.5, 0.5], ["Al", "1d", 0, 0, 0.5], ["Al", "2g", 0, 0.5, 0.8711]]}}, "notes_on_the_results": {"notes": ["The relaxed crystal is itself among the listed phases, one from Alexandria.", "No lower state came from starting with parallel spins."]}, "run_times": {"relaxation_and_ground_state": ["The learned potential PET-MAD, first guess at the structure, which DFT may not use (10 atoms): 9 s on 4 vCPUs (Intel Xeon).", "Our DFT code, r²SCAN single point, 5 runs (10 atoms): from 12 s (144 k-points, light settings) to 28 s (432 k-points) on 4 vCPUs (AMD EPYC), summing to 97 s.", "Our DFT code, r²SCAN relaxation, 2 runs (10 atoms, 5 steps): 13 s (192 k-points) and 17 s (432 k-points) on 16 vCPUs (AMD EPYC).", "Our DFT code, r²SCAN single point with band energies (10 atoms, 216 k-points, bands at 121 k-points): 20 s on 16 vCPUs (AMD EPYC).", "Our DFT code, r²SCAN single point with density of states (10 atoms, 147 k-points, 1,176-point k-mesh for the density of states): 16 s on 16 vCPUs (AMD EPYC).", "Our DFT code, r²SCAN+SOC single point with density of states (10 atoms, 147 k-points, 1,176-point k-mesh for the density of states): 52 s on 16 vCPUs (AMD EPYC).", "Together these used 39 vCPU-minutes."]}}